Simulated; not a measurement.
{"formula": "TiV2Al", "space_group": "P4/mmm", "property": "magnetic ground state among collinear orders", "method": {"name": "r²SCAN", "program": "dft", "known_error": "On metals of V to Ni other than oxides and halides in our tests, it told rightly whether a magnet has a net moment or is an antiferromagnet in 82 of 96, made strong magnets' net moments 14% too large on average, and gave moments to 13 of 22 that have no magnetic order. Its competing phases and elements may have used any of our builds. Put on one zero, their energies agreed within 0.13 meV per atom in nine of ten, but about one magnetic run in fifty ended in another state."}, "notes": ["The moments are spins alone, and a site's is that within a sphere whose radius is about 0.4 of its atom's shortest bond.", "Plain r²SCAN's moments in the antiferromagnetic metals that we tested were about right where the measured ones are large, but 1 to 2 μB too high where those are about 2 μB or less. Plain r²SCAN also gives moments, small or large, to many metals that have no magnetic order."], "caution": "Some of these results are doubtful; see the notes after them.", "structure": {"cell": {"a": 3.764, "c": 4.272}, "sites": [["Ti", "1a", 0, 0, 0], ["V", "2e", 0, 0.5, 0.5], ["Al", "1c", 0.5, 0.5, 0]], "relaxed_in": "r²SCAN", "starting_structure": "a calculated one from the Alexandria database"}, "values": {"magnetic_order": "antiferromagnetic", "kind_of_order_is_decided_in_this_method": true, "net_moment_μB_per_formula_unit": 0.0, "site_moments_μB": {"V": [1.44, -1.44]}, "list_of_orders": [{"order": "the ground state's order (spins opposed in all of the V–V pairs at 2.66 Å and none at 4.27 Å)", "energy_meV_per_magnetic_atom": -74}, {"order": "spins opposed in half of the V–V pairs at 2.66 Å and none at 4.27 Å (1.1 μB on V)", "energy_meV_per_magnetic_atom": -34}, {"order": "spins opposed in half of the V–V pairs at 2.66 Å and all at 4.27 Å", "energy_meV_per_magnetic_atom": -30}, {"order": "parallel spins (0.4 μB on V)", "energy_meV_per_magnetic_atom": 0}]}, "ground_state": {"method": "r²SCAN", "program": "dft", "energy_above_hull_meV_per_atom": 90}, "notes_on_the_results": {"notes": ["By their coarse meshes of k-points, the list's energies can be several meV off.", "Another structure of this formula, one built by analogy with a form of Mn₂TiAl, in space group Fm-3m, lies 52 meV per atom below the crystal.", "Spins are opposed in all of the V–V pairs at 2.66 Å and in none at 3.76 Å. The spins form alternating (100) layers, 1.9 Å apart.", "This is the lowest state found from 17 collinear starts. The list's distances and energies, per V, are from rougher runs with fewer k-points, on one structure close to the final one. With the two compared states relaxed and with the full k-points, this state lies 62 meV per V below parallel spins. The list leaves out further states, from +0.2 up."]}}